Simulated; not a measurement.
{"formula": "BaCu2HfS4", "space_group": "I222", "property": "piezoelectric response", "method": {"name": "r²SCAN, from the Berry phases and stresses of strained cells, the Born charges and the vibrations at Γ, at 0 K", "program": "dft", "known_error": "In our tests of r²SCAN on three crystals like wurtzite, d₃₃ was 2 to 20% from the measured one, and a soft crystal's coefficients, or those whose electrons' and atoms' parts largely cancel, can be much further off."}, "notes": ["The coefficients are the independent ones of one domain, in Voigt's notation, with x along a and y in the plane of a and b. e is for a held strain, and d for a free crystal. Both change sign in the inverted crystal.", "The values leave out spin–orbit coupling.", "The remaining notes are on the crystal's structure and ground state.", "r²SCAN puts Cu's and Ag's filled d levels too high, so such a compound's gap is typically 0.6 to 1.1 eV too narrow, and can close."], "caution": "Some of these results are doubtful; see the notes after them.", "structure": {"cell": {"a": 6.151, "b": 7.516, "c": 8.329}, "sites": [["Ba", "2a", 0, 0, 0], ["Cu", "4j", 0, 0.5, 0.1496], ["Hf", "2c", 0, 0, 0.5], ["S", "8k", 0.2227, 0.1786, 0.326]], "relaxed_in": "r²SCAN", "starting_structure": "a calculated one from the Alexandria database"}, "values": {"largest_longitudinal_e_C_per_m2": 0.1, "largest_longitudinal_d_pC_per_N": 2.3, "largest_shear_d_pC_per_N": null, "size_of_hydrostatic_d_pC_per_N": 0.0, "largest_longitudinal_g_mV_m_per_N": 17.7, "largest_thickness_coupling_k2_percent": 0.3, "largest_shear_thickness_coupling_k2_percent": null, "largest_clamped_film_e31f_C_per_m2": 0.5, "largest_harvesting_figure_GPa": null, "e_C_per_m2": {"e14": 0.3, "e25": -0.46, "e36": -0.09}, "d_pC_per_N": null, "elastic_constants_GPa": {"C11": 84.7, "C12": 25.9, "C13": 22.9, "C22": 44.3, "C23": 18.5, "C33": 58.3, "C44": 4.2, "C55": 8.1, "C66": 23.8}}, "ground_state": {"method": "r²SCAN", "program": "dft", "energy_above_hull_meV_per_atom": 83, "magnetic_order": "none"}, "notes_on_the_results": {"notes": ["Strain coefficients, for a free crystal, as calculated but too unsure to count: d₁₄ = 72.8, d₂₅ = −57.2 and d₃₆ = −3.8 pC/N.", "The longitudinal e is largest in size along (x, y, z) = (0.58, 0.58, 0.58), at −0.10 C/m². Of that, +0.32 comes from the electrons with the atoms held, and −0.42 from the atoms' shifts.", "A plate's most nearly longitudinal thickness vibration has a coupling k² of up to 0.3%, with the plate's normal along (x, y, z) = (0.42, 0.65, 0.64). Along it, the static permittivity with the cell held is 13.0, and the stiffness against stretching is 45 GPa. A shear thickness vibration's k² is too unsure to count as a result, since a small error in the forces would change it by more than a quarter.", "In a film that its substrate holds in the plane, the transverse coefficient e₃₁,f, which is the charge on its faces for a stretch in the plane, is up to 0.50 C/m² in size, with the film's normal along (x, y, z) = (0.47, 0.83, 0.31). With that normal, e₃₁,f is +0.50 C/m² for a stretch along (x, y, z) = (0.72, −0.15, −0.68), against −0.30 for one across that. Of the +0.50, −0.42 comes from the electrons with the atoms held, and +0.92 from the atoms' shifts. Its square over the permittivity is too unsure to count as a result, since a small error in the forces would change that by more than a quarter.", "The strain coefficients d are too unsure to count one by one, since together they would change by more than a quarter with C₁₁, C₂₂, … C₆₆ each 1 GPa stiffer and the vibrations stiffer by their likely error. Most of that change comes from the vibrations, the lowest of which is at 29 cm⁻¹. So stiffened, the largest shear coefficient would be 38.5 pC/N. The largest longitudinal d is less sensitive, and is 2.3 pC/N in size, with the field along (x, y, z) = (0.58, 0.58, 0.58). A plate's largest voltage coefficient g is less sensitive, and is 17.7 mV m/N in size, with the field along (x, y, z) = (0.55, 0.55, 0.64). The crystal isn't polar, so an equal pressure on all sides gives no polarisation.", "Those oversensitive figures came out as follows: the shear k² 4.6%, e₃₁,f²/ε 1.9 GPa and the largest shear coefficient 72.8 pC/N.", "The electrons' and the atoms' parts largely cancel, so e and the figures that follow from it are rough."]}, "run_times": {"this_property": ["r²SCAN DFPT Γ-point phonons, permittivity and Born charges with their ground state (8 atoms, 96 k-points, further k-points of its own for the field's response): 28 s on 16 vCPUs (AMD EPYC).", "r²SCAN DFPT Γ-point phonons with their ground state (8 atoms, 320 k-points): 69 s on 16 vCPUs (Intel Xeon).", "r²SCAN single point with Berry-phase polarisation, 7 runs (8 atoms, 6×6×6 k-mesh): 29 to 42 s each on 4 vCPUs (Intel Xeon), summing to 4.4 min.", "Together these used 44 vCPU-minutes."]}}